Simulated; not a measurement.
{"formula": "PdNTe", "space_group": "P2_1/c", "property": "optical response and colour of a metal", "method": {"name": "r²SCAN+rVV10", "program": "dft", "known_error": "In our tests on 21 metals, its reflectance near 633 nm missed the measured one by 4 percentage points in the median, but by 19 to 28 in copper, TiN and AuAl₂, and in an earlier test by 38 in VN."}, "notes": ["The spectrum is that of independent particles, without local fields or spin–orbit coupling. The free electrons' damping isn't calculated, but taken as 0.1 eV. The transitions between bands are smeared by 0.1 eV, and their lifetimes, which would smooth peaks and dips, are left out.", "A reflectance is a flat surface's at normal incidence, and the colour is that of its mirror reflection in daylight. They and ε are means over polarisations. The film is free-standing and has that mean ε, and the sunlight is AM1.5G. The sphere is far smaller than the wavelength, and a value for a range is a mean over photon energy.", "Local fields would change ε most for light polarised perpendicular to its layers.", "The lowest plasmon is taken as the first energy at which ε₁ rises through zero with an ε₂ under 2, or under 5 if that zero is sharp. The strongest peak of energy loss can lie far higher."], "structure": {"cell": {"a": 11.08, "b": 3.669, "c": 6.621, "beta": 97.2}, "sites": [["Pd", "4e", 0.072, 0.2498, 0.3901], ["N", "4e", 0.4696, 0.0939, 0.4539], ["Te", "4e", 0.1825, 0.7501, 0.1632]], "relaxed_in": "r²SCAN+rVV10", "starting_structure": "a calculated one from the Alexandria database"}, "values": {"unscreened_plasma_energy_of_free_electrons_eV": 2.87, "least_unscreened_plasma_energy_over_polarisations_eV": 0.09, "polarisation_of_plasmon_and_onset": "in the direction in which the crystal conducts best", "lowest_plasmon_eV": 7.65, "interband_onset_eV": null, "reflectance_percent": {"450 nm": 32, "550 nm": 46, "633 nm": 51, "650 nm": 51}, "permittivity_at_633_nm": {"ε1": -6.3, "ε2": 10}, "interband_ε2": {"0.5 eV": 11, "0.75 eV": 18, "1 eV": 18, "1.25 eV": 18, "1.5 eV": 19, "2 eV": 8.8, "3 eV": 4.8, "5 eV": 5.1}, "plasmonic_quality_−ε1/ε2_at_633_nm": 0.63, "colour_CIELAB": {"L*": 73, "a*": 2, "b*": 15, "C*": 15}, "sunlight_absorbed_by_an_opaque_piece_percent": 54, "daylight_through_a_10_nm_film_percent": 54, "width_of_hyperbolic_range_eV": 0.35, "absorption_of_a_small_sphere_in_water_um2_per_um3": {"400 to 700 nm": 24, "700 to 1350 nm": 5.1}, "mean_interband_ε2_from_800_to_2500_nm": 17}, "ground_state": {"method": "r²SCAN+rVV10", "program": "dft", "energy_above_hull_meV_per_atom": 97, "magnetic_order": "none"}, "notes_on_the_results": {"notes": ["The free electrons' plasma energy is 2.87 eV (3.9 along c, 3.1 along b and 0.1 perpendicular to the bc plane). The plasmon is given for light polarised in the direction in which the crystal conducts best. That polarisation's ε₁ first rises through zero at 0.60 eV, but with an ε₂ of 33 that is too damped to count as a plasmon. The lowest zero that is sharp, or has little loss, is the plasmon at 7.65 eV.", "Up to 8 eV, the mean ε₂ of the transitions between bands has local peaks of 21 at 1.6 eV and 7.7 at 5.5 eV. For light polarised in the direction in which the crystal conducts best, the ε₂ of the transitions between bands is already over 1 at 0.3 eV, the lowest energy that is looked at, so no onset is given. A clear window, in which it stays under 1 just above the plasmon, is looked for only where the plasmon lies under 5 eV.", "At 633 nm, by axis, ε is −15 + 15i along c, −9.0 + 12i along b and 4.7 + 2.6i perpendicular to the bc plane. Depending on the polarisation, the reflectance runs from 18 to 72%, a contrast of 55 points by the unrounded values.", "Between 0.5 and 5 eV, a small sphere of it in water absorbs with its most prominent peak at 4.68 eV, where its cross-section for each volume is 54 μm² per μm³ and ε is −0.33 + 4.6i for the polarisation that absorbs most. The sphere's plasmon needs ε₁ near −3.5 and a small ε₂.", "From 1.98 eV to 2.33 eV the crystal is hyperbolic: ε₁ is negative for one polarisation and positive for another, and in both larger in size than ε₂. The loss matters least at 2.16 eV, where ε is −10 + 9.0i along c and 5.8 + 3.1i perpendicular to the bc plane. Its lower end is set by the negative ε₁, and just beyond it ε is −14 + 14i along c. Its upper end is set by the negative ε₁, and just beyond it ε is −6.7 + 6.8i along c."]}, "run_times": {"this_property": ["r²SCAN+rVV10 single point with independent-particle optics (12 atoms, 240 k-points, 120-point k-mesh for the optics, 175 bands, k·p interpolation between the k-points): 58 s on 16 vCPUs (AMD EPYC)."]}}